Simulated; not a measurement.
{"formula": "BaScBSe4", "space_group": "P2_1/m", "property": "refractive index and optical absorption", "method": {"name": "r²SCAN by independent particles, moved to HSE06's gap, without excitons, local fields, phonons or spin–orbit coupling", "program": "dft", "known_error": "In our tests on 54 crystals with direct gaps over 1.2 eV, it missed the refractive index measured below the gap by 3% on average, while Abbe numbers were about a quarter too high, and absorption near the edge was often only half the measured."}, "notes": ["Local fields, which are strong in a molecule or a molecular ion, would lower the index most along its bonds, and can halve the birefringence.", "The onsets share the error of HSE06's gap. In our tests on 150 semiconductors to which it gave 1 to 4 eV, HSE06 missed the measured gap by 0.3 eV on average, and was up to about 1 eV too narrow in ionic ones.", "Coordinates of k are in the reciprocal axes of the conventional cell.", "The remaining notes are on the crystal's structure and ground state.", "The gap in r²SCAN is typically 20 to 30% too narrow, by our tests."], "caution": "Some of these results are doubtful; see the notes after them.", "structure": {"cell": {"a": 6.288, "b": 6.702, "c": 8.496, "beta": 108.19}, "sites": [["Ba", "2e", 0.2374, 0.25, 0.4339], ["Sc", "2e", 0.2676, 0.25, 0.9458], ["B", "2e", 0.7139, 0.25, 0.8271], ["Se", "2e", 0.9008, 0.25, 0.6615], ["Se", "2e", 0.9251, 0.25, 0.0651], ["Se", "4f", 0.4979, 0.506, 0.2108]], "relaxed_in": "r²SCAN", "starting_structure": "a calculated one from the Alexandria database"}, "values": {"refractive_index_at_long_wavelengths": 2.58, "electronic_permittivity": 6.66, "refractive_index_at_589_nm": 2.84, "refractive_index_at_589_nm_by_polarisation": {"at 37° from c": 2.72, "at 19° from a": 2.89, "along b": 2.92}, "birefringence_at_long_wavelengths": 0.106, "birefringence_at_589_nm": 0.201, "abbe_number": null, "onset_of_direct_absorption_at_1_per_μm_eV": 2.3, "onset_above_band_gap_eV": 0.44, "onset_of_direct_absorption_at_10_per_μm_eV": 3.17, "direct_absorption_at_589_nm_per_μm": 0.49, "efficiency_of_an_ideal_solar_cell_0.5_μm_thick_by_direct_absorption_percent": 14.8}, "ground_state": {"method": "r²SCAN", "program": "dft", "energy_above_hull_meV_per_atom": 85, "magnetic_order": "none"}, "notes_on_the_results": {"notes": ["Every transition is moved up by 0.56 eV, which makes the least direct gap 2.04 eV, as in HSE06. The band gap in HSE06 is 1.85 eV, and without phonons nothing is absorbed between the two.", "The transition across r²SCAN's least direct gap, at a point near k = (0.28, 0, −0.08), is weak: its Kane energy 2|p|²/m is 0.11 eV, as a mean over polarisations. The first transition at that point whose mean Kane energy is 1 eV or more lies 2.23 eV higher.", "Some polarisation reaches 1 per μm at 2.07 eV, and at 2.98 eV all of them do, a spread of 0.91 eV. The first polarisation lies along b and the last perpendicular to the ab plane, 90° apart. In between, the strongest absorption falls back to 1.2 per μm, at 2.20 eV.", "Up to 9 eV, the mean ε₂, smoothed by 0.1 eV, has peaks of 1.1 at 2.5 eV and 8.7 at 6.3 eV.", "Light of 589 nm lies above the direct gap, so the index there is the real part of a complex one, which we haven't tested and which can change fast with the wavelength. The mean index rises by 0.0907 from 656 to 486 nm, for an Abbe number of 20.3, which doesn't count, since the crystal absorbs at or near those wavelengths.", "Sunlight (AM1.5G) offers 18.2 mA/cm² above the band gap of 1.85 eV, of which a film 500 nm thick on a mirror, with no reflection at its front, absorbs 10.5 by direct transitions. With only the radiative loss of a perfect absorber with that gap, a film's efficiency would be 14.8%."]}, "run_times": {"this_property": ["HSE06 single point with band energies (14 atoms, 54 k-points, bands at 8 k-points): 39 s on 16 vCPUs (AMD EPYC).", "r²SCAN single point with independent-particle optics (14 atoms, 60 k-points, 171 bands, k·p interpolation between the k-points): 92 s on 4 vCPUs (AMD EPYC).", "r²SCAN single point with independent-particle optics (14 atoms, 60 k-points, 1 k-point for the optics, 41 empty bands): 31 s on 4 vCPUs (AMD EPYC).", "Together these used 19 vCPU-minutes."]}}